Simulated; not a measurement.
{"formula": "RbMgBO3", "space_group": "P2_13", "property": "infrared spectrum", "method": {"name": "r²SCAN, from the harmonic vibrations at Γ and the Born charges", "program": "dft", "known_error": "In our tests of r²SCAN on 200 measured infrared and Raman lines of 41 crystals, half of the frequencies were within 1.6% and nine in ten within 7%, soft ones worst, but no intensity was compared with a measurement."}, "notes": ["By symmetry, the optical modes are 6A + 6E, seen in Raman spectra alone; and 17T, seen in both Raman and infrared spectra.", "Only a few kinds of bond are examined in naming a mode's motion, so it may also stretch others.", "The lines are at their harmonic, transverse frequencies. Stability away from Γ wasn't calculated. Intensities are areas, averaged over directions and for a mole of the formula as it's written. A relative one has the largest as 100, and is null where symmetry forbids the line. Only the main shares of the kinetic energy are given.", "The remaining notes are on the crystal's structure and ground state.", "The gap in r²SCAN is typically 20 to 30% too narrow, by our tests."], "values": {"infrared_active_lines": 17, "strongest_line_cm-1": 1336, "its_intensity_km_per_mol": 1697, "total_intensity_km_per_mol": 3006, "highest_polar_longitudinal_frequency_cm-1": 1391, "lines": [{"frequency_cm-1": 83, "symmetry": "E", "relative_intensity": null, "raman_active": true, "kinetic_energy": "Rb 96%"}, {"frequency_cm-1": 89, "symmetry": "T", "relative_intensity": 0, "raman_active": true, "kinetic_energy": "Rb 96%"}, {"frequency_cm-1": 98, "symmetry": "T", "relative_intensity": 0, "raman_active": true, "kinetic_energy": "Rb 90%"}, {"frequency_cm-1": 104, "symmetry": "A", "relative_intensity": null, "raman_active": true, "kinetic_energy": "Rb 93%"}, {"frequency_cm-1": 134, "symmetry": "T", "relative_intensity": 6, "raman_active": true, "kinetic_energy": "Rb 56%, O 27%"}, {"frequency_cm-1": 141, "symmetry": "A", "relative_intensity": null, "raman_active": true, "kinetic_energy": "O 69%", "motion": "shifts BO₃ groups"}, {"frequency_cm-1": 142, "symmetry": "E", "relative_intensity": null, "raman_active": true, "kinetic_energy": "O 66%, Mg 21%"}, {"frequency_cm-1": 192, "symmetry": "T", "relative_intensity": 0, "raman_active": true, "kinetic_energy": "O 89%", "motion": "turns BO₃ groups"}, {"frequency_cm-1": 206, "symmetry": "T", "relative_intensity": 0, "raman_active": true, "kinetic_energy": "O 90%", "motion": "turns BO₃ groups"}, {"frequency_cm-1": 230, "symmetry": "T", "relative_intensity": 3, "raman_active": true, "kinetic_energy": "O 65%, Mg 21%"}, {"frequency_cm-1": 231, "symmetry": "A", "relative_intensity": null, "raman_active": true, "kinetic_energy": "Mg 80%, O 16%"}, {"frequency_cm-1": 240, "symmetry": "T", "relative_intensity": 0, "raman_active": true, "kinetic_energy": "O 77%, Mg 21%", "motion": "turns BO₃ groups"}, {"frequency_cm-1": 241, "symmetry": "E", "relative_intensity": null, "raman_active": true, "kinetic_energy": "O 88%", "motion": "turns BO₃ groups"}, {"frequency_cm-1": 270, "symmetry": "T", "relative_intensity": 0, "raman_active": true, "kinetic_energy": "O 71%, B 17%", "motion": "shifts BO₃ groups"}, {"frequency_cm-1": 289, "symmetry": "T", "relative_intensity": 0, "raman_active": true, "kinetic_energy": "Mg 52%, O 42%", "motion": "stretches Mg–O"}, {"frequency_cm-1": 330, "symmetry": "A", "relative_intensity": null, "raman_active": true, "kinetic_energy": "O 91%", "motion": "turns BO₃ groups"}, {"frequency_cm-1": 355, "symmetry": "T", "relative_intensity": 51, "raman_active": true, "kinetic_energy": "Mg 70%, O 26%", "motion": "stretches Mg–O"}, {"frequency_cm-1": 356, "symmetry": "E", "relative_intensity": null, "raman_active": true, "kinetic_energy": "Mg 72%, O 26%", "motion": "stretches Mg–O"}, {"frequency_cm-1": 396, "symmetry": "T", "relative_intensity": 1, "raman_active": true, "kinetic_energy": "Mg 79%, O 17%", "motion": "stretches Mg–O"}, {"frequency_cm-1": 617, "symmetry": "E", "relative_intensity": null, "raman_active": true, "kinetic_energy": "O 93%", "motion": "bends BO₃ groups"}, {"frequency_cm-1": 629, "symmetry": "T", "relative_intensity": 5, "raman_active": true, "kinetic_energy": "O 92%", "motion": "bends BO₃ groups"}, {"frequency_cm-1": 651, "symmetry": "T", "relative_intensity": 0, "raman_active": true, "kinetic_energy": "O 96%", "motion": "bends BO₃ groups"}, {"frequency_cm-1": 738, "symmetry": "A", "relative_intensity": null, "raman_active": true, "kinetic_energy": "B 80%, O 20%", "motion": "bends BO₃ groups"}, {"frequency_cm-1": 746, "symmetry": "T", "relative_intensity": 7, "raman_active": true, "kinetic_energy": "B 78%, O 21%", "motion": "bends BO₃ groups"}, {"frequency_cm-1": 930, "symmetry": "T", "relative_intensity": 0, "raman_active": true, "kinetic_energy": "O 100%", "motion": "stretches B–O symmetrically"}, {"frequency_cm-1": 932, "symmetry": "A", "relative_intensity": null, "raman_active": true, "kinetic_energy": "O 100%", "motion": "stretches B–O symmetrically"}, {"frequency_cm-1": 1313, "symmetry": "E", "relative_intensity": null, "raman_active": true, "kinetic_energy": "B 75%, O 24%", "motion": "stretches B–O antisymmetrically"}, {"frequency_cm-1": 1320, "symmetry": "T", "relative_intensity": 2, "raman_active": true, "kinetic_energy": "B 74%, O 25%", "motion": "stretches B–O antisymmetrically"}, {"frequency_cm-1": 1336, "symmetry": "T", "relative_intensity": 100, "raman_active": true, "kinetic_energy": "B 73%, O 26%", "motion": "stretches B–O antisymmetrically"}]}, "structure": {"cell": {"a": 6.936}, "sites": [["Rb", "4a", 0.1079, 0.1079, 0.1079], ["Mg", "4a", 0.39, 0.39, 0.39], ["B", "4a", 0.8531, 0.8531, 0.8531], ["O", "12b", 0.0002, 0.347, 0.7797]], "relaxed_in": "r²SCAN", "starting_structure": "a calculated one from the Materials Project"}, "ground_state": {"method": "r²SCAN", "program": "dft", "energy_above_hull_meV_per_atom": 0, "magnetic_order": "none"}, "notes_on_the_results": {"notes": ["The Born charges, as means over directions and each element's atoms, are 1.25 for Rb, 1.94 for Mg, 1.65 for B and −1.61 for O. A line's dipole needn't follow from the mean Born charges, since their principal values run from 0.36 to 2.30 for B and from −2.13 to −1.08 for O. A flat surface's strongest phonon polariton, at which the permittivity is −1, lies at 1374 cm⁻¹."]}, "run_times": {"this_property": ["r²SCAN DFPT Γ-point phonons, permittivity and Born charges with their ground state (24 atoms, 32 k-points, further k-points of its own for the field's response): 34 s on 16 vCPUs (AMD EPYC)."]}}